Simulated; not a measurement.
{"formula": "LiVF4", "space_group": "P2_1/c", "property": "relaxed structure and formation energy", "method": {"name": "r²SCAN+U (U = 1 eV on V)", "program": "dft", "known_error": "On oxides and halides with a U in our tests, it missed measured formation enthalpies by 0.03 eV per atom and volumes by 1% on average. Its competing phases and elements may have used any of our builds. Put on one zero, their energies agreed within 0.13 meV per atom in nine of ten, but about one magnetic run in fifty ended in another state."}, "notes": ["A learned potential took the relaxation's first steps, and DFT finished it. No distortion of lower symmetry was looked for, except any that an order of spins or orbitals brings, so the crystal may be unstable against one.", "The hull is built from a list of measured and predicted phases of these elements, in the same method. Most of those were relaxed by a learned potential and then loosely by DFT, which in a few left the potential's cell as it was.", "The energies of the metals with a U, and of O₂, F₂ and Cl₂, each have a shift that is fitted to measured formation enthalpies.", "In our tests on fluorides of Cr and Co, the method favoured the metal's higher valence by about 0.2 eV per metal atom, which bears on the energy above the hull.", "A label such as F1 counts that element's sites, in the structure's order.", "The formation energy is relative to bcc Li, V's fitted energy and F₂'s fitted energy.", "The relaxed crystal is itself among the listed phases, one from the Materials Project.", "In our tests on five chlorides and bromides, the gap in r²SCAN with a U was up to 1.5 eV too narrow. We have tested no fluoride, whose gap may be several eV too narrow.", "r²SCAN+U can choose the wrong magnetic order, or give one to a crystal that really has none."], "caution": "Some of these results are doubtful; see the notes after them.", "structure": {"cell": {"a": 5.476, "b": 4.656, "c": 5.581, "beta": 113.73}, "sites": [["Li", "2a", 0, 0, 0], ["V", "2d", 0.5, 0, 0.5], ["F", "4e", 0.1666, 0.1868, 0.3619], ["F", "4e", 0.3574, 0.7041, 0.6526]], "relaxed_in": "r²SCAN+U (U = 1 eV on V)", "before_relaxation": {"source": "a calculated one from the Materials Project", "space_group": "P2_1/c", "cell": {"a": 5.447, "b": 4.638, "c": 5.567, "beta": 113.8}, "sites": [["Li", "2a", 0, 0, 0], ["V", "2d", 0.5, 0, 0.5], ["F", "4e", 0.1649, 0.1903, 0.3599], ["F", "4e", 0.3548, 0.7052, 0.6526]]}}, "values": {"formation_energy_eV_per_atom": -3.208, "energy_above_hull_meV_per_atom": 0, "band_gap_eV": 1.8, "gap_is_direct": true, "least_direct_gap_eV": 1.8, "density_g_per_cm3": 3.41, "volume_Å3_per_atom": 10.85, "magnetic_order": "ferromagnetic", "kind_of_order_is_decided_in_this_method": false, "net_moment_μB_per_formula_unit": 2.0, "dimensions_of_bonding": 3, "is_polar": false, "nearest_neighbours_Å": {"V–F": 1.88, "Li–F": 2.03}, "neighbours": {"Li": "6 F (4 at 2.03 and 2 at 2.05 Å) [LiF₆ octahedron, angles 79 to 101°]", "V": "6 F (2 at 1.88, 2 at 1.94 and 2 at 2.01 Å) [VF₆ octahedron, angles 84 to 96°]", "F1": "1 V at 1.88 Å and 2 Li at 2.03 and 2.05 Å", "F2": "2 V at 1.94 and 2.01 Å and 1 Li at 2.03 Å"}, "shortest_distances_of_other_pairs_Å": {"Li–V": 3.02, "Li–Li": 3.63, "V–V": 3.63}, "lowest_mixture_of_other_formulas": [{"formula": "LiV2F7", "space_group": "C2/c", "share_of_atoms": 0.556, "formation_energy_eV_per_atom": -3.197, "structure_is_from": "the Materials Project"}, {"formula": "Li2VF5", "space_group": "C2/c", "share_of_atoms": 0.444, "formation_energy_eV_per_atom": -3.203, "structure_is_from": "the Materials Project"}], "energy_above_that_mixture_meV_per_atom": -8}, "notes_on_the_results": {"notes": ["Through its 6 F, Li shares edges with 2 V, and corners with 4 Li (Li–F–Li 126°) and 4 V. Through its 6 F, V shares edges with 2 Li, and corners with 4 Li and 4 V (V–F–V 134°).", "Another structure of this formula, one from the Materials Project in space group Pbcn, lies 4 meV per atom above the crystal, which counts as a tie, and its volume is about 5% smaller.", "The magnetic order is undecided, since the lowest states are too close to rank with confidence.", "Occupations of the d shells' natural orbitals, out of 1 for each spin, with U = 1 eV on V: V, majority 0.99 × 2, 0.23, 0.16, 0.13 and minority 0.20, 0.15, 0.10, 0.07, 0.06.", "The electrons with a U may settle in several states, and this is the lowest that a search found in this cell.", "The band gap is direct, at Γ. Both edges of the gap belong to the majority spin. The conduction bands are as low at a point near k = (0, 0.25, 0), to within 0.01 eV. Here k is in the reciprocal axes of the conventional cell."]}, "run_times": {"relaxation_and_ground_state": ["r²SCAN+U single point, 21 runs: from 4 s (12 atoms, 60 k-points, light settings) to 49 s (24 atoms, 144 k-points, spin-polarised) on 4 vCPUs, summing to 5.9 min.", "r²SCAN+U single point, 3 runs (spin-polarised): from 4 s (12 atoms, 64 k-points) to 6 s (24 atoms, 32 k-points, light settings) on 16 vCPUs, summing to 15 s.", "r²SCAN+U search for the lowest filling of the orbitals, 2 runs (12 atoms, spin-polarised, light settings): 16 s (24 k-points) and 51 s (3×3×3 k-mesh) on 4 vCPUs (Intel Xeon).", "r²SCAN+U relaxation (12 atoms, 64 k-points, spin-polarised, 7 steps): 34 s on 4 vCPUs (Intel Xeon 6975P-C).", "r²SCAN+U single point with band energies (12 atoms, 288 k-points, bands at 167 k-points, spin-polarised): 14 s on 16 vCPUs (AMD EPYC).", "r²SCAN+U single point with band energies (12 atoms, 288 k-points, bands at 20 k-points, spin-polarised): 47 s on 4 vCPUs (Intel Xeon Platinum 8223CL).", "Together these used 41 vCPU-minutes."]}}